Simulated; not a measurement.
{"formula": "ThIrIn5", "space_group": "P4/mmm", "property": "orbital make-up of the electronic states", "method": {"name": "r²SCAN, with Löwdin's projections of the states", "program": "our DFT code", "known_error": "In our tests on 61 crystals, our DFT code and VASP agreed within 0.05 eV on a centre and 1 point on a share nine times in ten, but another choice of orbitals often changes a share by 10 to 60% of itself, and typically moves a centre by 0.1 eV, or by 0.3 for an early metal's d and 0.7 for a metal's p."}, "notes": ["Our DFT code projects the states on free atoms' orbitals, made orthogonal by Löwdin's method, and our own script averages over energy, so counts and shares are approximate.", "A shell's centre is the mean energy of the middle 80% of its filled states, over all its element's atoms, and its marks are the means around their 10% and 90% points. Its count includes its share of the bonds, so a formally empty shell has one too.", "Energies are from the Fermi level, and states are counted down to −12 eV, or −17 for Th 6d, In 5s and In 5p. A shell may have gaps between its marks, so its centre is a mean and needn't be a level. Weight in a distant band can pull a mark far out, and the centre too.", "Densities of states are of both spins, and are converged to about 5%, except beside narrow peaks and in dips. Those at the Fermi level are averaged over about 0.1 eV, so beside a steep edge they take in its tail.", "The rest of the states lies in shells that aren't named, such as most elements' outer s, or in no orbital, as between the atoms. Most metals' empty p shells aren't projected on, so their neighbours' counts and shares take in part of that weight.", "The d shell of Th is wide enough to take in part of the neighbours' states, so its weight in the filled states and at the Fermi level can be too high.", "The f shell of Th is empty in the free atom, so its count is mixed in from other states, and its weight in the filled states and at the Fermi level depends much on the projection."], "values": {"filled_shells": {"Th 6d": {"electrons_per_atom": 3.1, "centre_eV": -2.73, "lower_mark_eV": -6.3, "upper_mark_eV": -0.7}, "Th 5f": {"electrons_per_atom": 0.5, "centre_eV": -1.07, "lower_mark_eV": -3.7, "upper_mark_eV": -0.1}, "Ir 5d": {"electrons_per_atom": 8.1, "centre_eV": -2.67, "lower_mark_eV": -4.4, "upper_mark_eV": -1.3}, "In 5s": {"electrons_per_atom": 1.1, "centre_eV": -5.8, "lower_mark_eV": -8.5, "upper_mark_eV": -2.4}, "In 5p": {"electrons_per_atom": 1.9, "centre_eV": -3.28, "lower_mark_eV": -7.3, "upper_mark_eV": -0.8}}, "states_at_the_fermi_level_per_eV_per_atom": 0.53, "mean_states_per_eV_per_atom_in_ranges_from_the_fermi_level": {"−1.5 to 0 eV": 0.43, "−0.3 to 0 eV": 0.44, "0 to 0.3 eV": 0.56, "0 to 1.5 eV": 0.49}, "shares_at_the_fermi_level_percent": {"In 5p": 42, "Th 5f": 18, "Th 6d": 14, "Ir 5d": 11, "In 5s": 11, "the rest": 4}, "states_at_the_fermi_level_per_eV_per_atom_of_its_element": {"Th 6d": 0.52, "Th 5f": 0.67, "Ir 5d": 0.41, "In 5s": 0.077, "In 5p": 0.31}}, "structure": {"cell": {"a": 4.712, "c": 7.53}, "sites": [["Th", "1a", 0, 0, 0], ["Ir", "1b", 0, 0, 0.5], ["In", "1c", 0.5, 0.5, 0], ["In", "4i", 0, 0.5, 0.3055]], "relaxed_in": "r²SCAN", "starting_structure": "a calculated one from the Alexandria database"}, "ground_state": {"method": "r²SCAN", "program": "our DFT code", "energy_above_hull_meV_per_atom": 0, "magnetic_order": "none"}, "notes_on_the_results": {"notes": ["Within 1.5 eV of the Fermi level the density of states, per eV and atom and averaged over about 0.1 eV, is highest (0.96) at the upper end of that range. Within 1.5 eV of the Fermi level it is lowest (0.28) at +0.60 eV.", "These states are calculated without spin–orbit coupling, which would split In 5p, Ir 5d, Th 5f and Th 6d."]}, "run_times": {"this_property": ["Our DFT code, r²SCAN single point with density of states (7 atoms, 320 k-points, 1,764-point k-mesh for the density of states): 66 s on 4 vCPUs (Intel Xeon)."]}}